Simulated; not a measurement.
{"formula": "Cu2ZnSiTe2S2", "space_group": "C2", "property": "self-trapping of a carrier as a small polaron", "of": {"carrier": "hole"}, "method": {"name": "r²SCAN supercell at one k-point, searched from several distortions in PBEsol, with the carrier's self-interaction avoided by taking its energy from an orbital of the distorted, neutral cell and its forces from a run with a twentieth of it", "program": "VASP 6.6.1, with our DFT code for the permittivities", "known_error": "In 34 cases in oxides and halides, of which only three were free holes, it agreed with measurement on whether a carrier traps itself."}, "notes": ["A starting distortion around a single atom was calculated for Cu, Te and S, and for no other element.", "Only a few of the crystal's bonds and sites were distorted, so a trap elsewhere isn't ruled out.", "The values leave out spin–orbit coupling.", "The remaining notes are on the crystal's structure and ground state.", "r²SCAN puts Cu's and Ag's filled d levels too high, so such a compound's gap is typically 0.6 to 1.1 eV too narrow, and can close."], "structure": {"cell": {"a": 12.405, "b": 5.602, "c": 5.575, "beta": 115.35}, "sites": [["Cu", "4c", 0.2496, 0, 0.3062], ["Zn", "2a", 0, 0.4745, 0], ["Si", "2b", 0, 0.0402, 0.5], ["Te", "4c", 0.1335, 0.7689, 0.871], ["S", "4c", 0.1192, 0.245, 0.383]], "relaxed_in": "r²SCAN", "starting_structure": "a calculated one from the Open Quantum Materials Database"}, "values": {"trapping_energy_eV": 0.0}, "ground_state": {"method": "r²SCAN", "program": "our DFT code", "energy_above_hull_meV_per_atom": 54, "magnetic_order": "none"}, "notes_on_the_results": {"notes": ["The supercell has 48 atoms, and its images lie 10.5 Å apart. In that cell, at one mean-value k-point, away from Γ, VASP relaxed seven starting distortions with PBEsol, in which none bound the hole, and then the likeliest of them with r²SCAN. In r²SCAN, at that k-point, the undistorted cell's highest filled orbital is 56% on Cu, 30% on Te and 12% on S, counting only what lies within spheres about the atoms.", "No self-trapped hole was found. From the likeliest starting structure it spread too far to count as localised in both functionals, even when the forces that it exerts on the atoms were artificially increased. So the trapping energy is given as 0. A large polaron, wider than the cell, isn't ruled out."]}, "run_times": {"this_property": ["Our DFT code, r²SCAN single point (8 atoms, 48 k-points): 9 s on 4 vCPUs (Intel Xeon 6975P-C).", "Our DFT code, r²SCAN DFPT Γ-point phonons, permittivity and Born charges with their ground state (8 atoms, 128 k-points, further k-points of its own for the field's response): 2.9 min on 4 vCPUs (AMD EPYC 9R45)."]}}